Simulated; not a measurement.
{"formula": "Rh2TaIn", "space_group": "P4/mmm", "property": "plasma frequency and Fermi velocity", "method": {"name": "r²SCAN", "program": "The DFT code and BoltzTraP2 26.3.1", "known_error": "In our tests on 28 metals, its plasma frequencies missed the measured ones by 13% in the median and were mostly too high, most of all in the magnets Fe and FeSn, at 1.7 and 2.6 times the measured."}, "notes": ["BoltzTraP2 interpolated the bands from 288 irreducible k-points. The sums over the Fermi surface are at 300 K, without spin–orbit coupling. The plasma frequency is Drude's, unscreened. All electrons are taken to have one mean free path λ, which isn't calculated. Correlations that make electrons heavier are left out."], "structure": {"cell": {"a": 2.956, "c": 7.366}, "sites": [["Rh", "2g", 0, 0, 0.2412], ["Ta", "1c", 0.5, 0.5, 0], ["In", "1d", 0.5, 0.5, 0.5]], "relaxed_in": "r²SCAN", "starting_structure": "a calculated one from the Alexandria database"}, "values": {"plasma_frequency_eV": 5.34, "rms_fermi_velocity_1e5_m_per_s": 5.6, "resistivity_times_mean_free_path_1e-16_ohm_m2": 10.7, "lowest_plasma_frequency_eV": 4.98, "highest_plasma_frequency_eV": 6.0, "resistivity_times_mean_free_path_along_best_axis_1e-16_ohm_m2": 10.7, "resistivity_times_mean_free_path_along_worst_axis_1e-16_ohm_m2": 10.8}, "ground_state": {"method": "r²SCAN", "program": "dft", "energy_above_hull_meV_per_atom": 1, "magnetic_order": "none"}, "notes_on_the_results": {"notes": ["The plasma frequency is 4.98 eV in the ab plane and 6.00 along c, with a root mean square of 5.34. On their own k-mesh, these sums have 0.56 states per eV and atom at the Fermi level.", "The resistivity times λ is 10.7 × 10⁻¹⁶ Ω m² in the ab plane and 10.8 along c, with a harmonic mean of 10.7."]}, "run_times": {"this_property": ["r²SCAN single point with band energies, 3 runs (4 atoms, 726 k-points): from 8 s (bands at 288 k-points) to 10 s (bands at 320 k-points) on 4 vCPUs (AMD EPYC), summing to 28 s.", "BoltzTraP2, band interpolation and Boltzmann transport, 2 runs (4 atoms, 7 bands): 10 s (126 irreducible k-points) and 10 s (288 irreducible k-points) on 4 vCPUs (AMD EPYC).", "Together these used 3.2 vCPU-minutes."]}}